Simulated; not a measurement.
{"material": "rutile TiO₂ with 1 Be for Ti and 2 Ta for Ti in 16 formula units, in the lowest arrangement found, stress-free", "wanted": "its permittivity, soft modes and gap, as a capacitor's dielectric", "series": ["rutile TiO₂ with 1 Be for Ti in 16 formula units, made neutral, in the lowest arrangement found, stress-free: what makes it neutral changes", "rutile TiO₂ with 1 M for Ti and 2 Ta for Ti in 16 formula units, in the lowest arrangement found, stress-free: M changes", "rutile TiO₂ with 1 Be for Ti and 2 M for Ti in 16 formula units, in the lowest arrangement found, stress-free: M changes", "rutile TiO₂ with n times 1 Be for Ti and 2 Ta for Ti, in the lowest arrangement found, stress-free: the share changes"], "method": "Plane-wave PAW DFT in VASP 6.6.1 (a patched build, r10), at 0 K and without spin, in a neutral periodic cell, Ti₁₃BeTa₂O₃₂. It has a cutoff of 600 eV, mostly the GW potentials, a correction for Pulay stress, and 8 k-points, moved a quarter of a step off Γ. The learned potential PET-MAD relaxed all 27 distinct arrangements of the added and missing atoms. It then searched for distortions from 201 shaken starts, and PBEsol relaxed its lowest 2 minima and went on from the lowest. The arrangements had two searches, of which the second and longer favoured symmetric ones, and replaced the first only if PBEsol put it 3 meV per formula unit lower. Each functional relaxed the atoms and the lattice itself, and went on downhill wherever a vibration at Γ was unstable, alone or with a strain, whose stiffness was taken from the learned potential. So only distortions with this cell's period were tried. Force constants are by central differences: along all 141 directions in PBEsol, and along the soft and polar ones (17 in r²SCAN+rVV10 and 18 in the LDA) in the others, with PBEsol's between the rest. Optical permittivities and Born charges are by perturbation theory, which VASP doesn't have for meta-GGAs. So each permittivity that is labelled r²SCAN+rVV10 has that functional's structure and forces, but PBEsol's optical part and Born charges on that structure. For fields of 1 MV/cm, the atoms are relaxed at fixed strain under the field's forces on their zero-field Born charges, with the symmetry that the field leaves. Gaps are on a finer mesh through Γ. A hybrid's is for the r²SCAN+rVV10 structure, as PBEsol's gap there plus the hybrid's change from it on a coarse mesh. The dielectric-dependent hybrid is PBE0 with its share of exact exchange set to 1 over PBEsol's mean optical permittivity there.", "definitions": "Permittivities are relative and at fixed strain, for one domain with classical ions at 0 K, and have no part from moving walls, hopping defects or carriers. a, b and c are the conventional axes of the ideal rutile structure, as this cell deforms them. Where it shears them, values along a, b and c are along the three perpendicular directions that lie nearest to them. A mean is a third of the trace. A numerical range is for every force constant being 0.1 eV/Å² stiffer or softer, and a permittivity is given as over a value where a direction that carries a dipole is too flat to resolve. The permittivity between two fields is the change in electric displacement over the change in field, each applied to the relaxed cell. An axis's soft mode is the lowest transverse vibration that gives at least a tenth of the ions' permittivity along it, or else the one that gives most. Where several give about a tenth, a slight change in the forces can change which that is. A negative frequency is an imaginary one. A polar distortion is one that allows a polarisation which the ions on their ideal sites wouldn't, and may be only a dopant's off-centring. Shifts are from the nearest ideal sites, less the anions' mean shift. Their polarisation has no part from the electrons, and includes that of the atoms that move around a dopant or vacancy, which isn't ferroelectricity. Space groups hold within 0.012 Å, and coordinations are Hoppe's effective ones. A cell's framework is the bonds of the cations on Ti's sites, up to 1.3 times each one's mean length. The cell counts as its phase while it keeps most of the ideal framework's bonds, gains few others, and keeps roughly its shape, so it may be tilted, distorted, or rebuilt around a dopant.", "known_errors": ["Against measurements, where the first method is judged by marks that were set beforehand. In these checks alone, a cell with any polar distortion counts as having a 1/ε of 0, since none of the measured crystals is ferroelectric.", "1/ε of rutile, anatase, SnO₂ and GeO₂ at room temperature, in r²SCAN+rVV10, PBEsol and the LDA: 7 values are off by a mean 27%, 31% and 21%, or with signs −23%, −31% and −19% (mark 20%). That misses.", "1/ε of rutile, titanates and BaZrO₃ under 50 K, in r²SCAN+rVV10, PBEsol and the LDA: 6 values are off by a mean 32%, 49% and 31%, or with signs −27%, −49% and −2.7% (mark 20%). That misses.", "1/ε between undoped oxides or their axes, in r²SCAN+rVV10, PBEsol and the LDA: 20 changes are off by 23%, 24% and 26% of their mean size (mark 50%); the sign is right in 20, 20 and 20 of 20 (mark 80%). That passes. Scored again afterwards, with each polar cell's own permittivity: 20 changes are off by 24%, 26% and 26% of their mean size; the sign is right in 20, 19 and 20 of 20.", "1/ε with doping or alloying, in rutile, perovskites and MgO, where Al in rutile has only a sign, in r²SCAN+rVV10, PBEsol and the LDA: 7 changes are off by 132%, 122% and 136% of their mean size (mark 50%); the sign is right in 8, 5 and 7 of 10 (mark 80%). That misses. Scored again afterwards, with each polar cell's own permittivity: 7 changes are off by 62%, 72% and 63% of their mean size; the sign is right in 8, 6 and 7 of 10.", "SrTiO₃'s permittivity between ±1 MV/cm at room temperature, from a fit that is probably extrapolated, and which of two directions in rutile a field lowers more, in r²SCAN+rVV10, PBEsol and the LDA: 1 value is off by 39%, 54% and 17%, or with signs 39%, 54% and 17% (mark 30%); the sign is right in 1, 1 and 1 of 1 (mark 100%). That misses.", "Undoped oxides' soft modes at room temperature, in r²SCAN+rVV10, PBEsol and the LDA: 11 values are off by a mean 17%, 27% and 15%, or with signs −14%, −27% and −9% (mark 15%). That misses.", "Undoped oxides' lattice constants at room temperature, in r²SCAN+rVV10, PBEsol and the LDA: 12 values are off by a mean 0.2%, 0.3% and 1.2%, or with signs −0.2%, −0.3% and −1.2% (mark 0.5%). That passes.", "Undoped oxides' optical permittivity, which for the first method is PBEsol's on its structure, in r²SCAN+rVV10, PBEsol and the LDA: 7 values are off by a mean 15%, 16% and 15%, or with signs 15%, 16% and 15% (mark 10%). That misses.", "Undoped oxides' gaps, mostly optical ones, in HSE06, the dielectric-dependent hybrid, r²SCAN+rVV10, PBEsol and the LDA: 18 values are off by a mean 8%, 6%, 29%, 42% and 40%, or with signs −2.6%, 3.0%, −29%, −42% and −40% (mark 10%); 11 changes are off by 38%, 20%, 38%, 48% and 43% of their mean size (mark 50%); the sign is right in 10, 11, 10, 9 and 10 of 11 (mark 80%). That passes.", "Undoped rutile TiO₂ is much too soft here. Its permittivity in r²SCAN+rVV10 is about 270 along a and 440 along c, against a measured 90 and 167 at room temperature, and 115 and 251 at 4 K (Samara and Peercy). So it probably turns polar too readily with strain or dopants. In PBEsol even the stress-free crystal distorts, by its vibration at (½, ½, ¼), which the real one doesn't.", "A ferroelectric cell's permittivity is that of one frozen domain. So a dopant or strain that makes it more polar can lower it here, and yet raise it at room temperature, by bringing the Curie point nearer. No such permittivity has a check against measurements.", "A finer k-mesh moved a soft mode's force constant by up to 0.1 eV/Å² in rutile, anatase and SrTiO₃, which is about 3% of a permittivity of 100, and 30% of one of 1,000. Equivalent axes can differ by as much. Four cases were repeated whole on finer meshes, which moved their gaps by under 1%.", "In the first 63 repeats in Quantum ESPRESSO, with other potentials, PBEsol's 1/ε differed by a median 3%. Soft crystals differed more: KTaO₃'s permittivity was about 330 here and 2,500 there, and BaO's 109 and 75.", "A doped cell is one arrangement, and not an average over them. So the arrangement, and the cell's shape, can decide the sign of a change, and of a trend with the share.", "The learned potential slightly favours polar forms. Of the first 135 cells that were searched again from another seed, two ended lower, by 1 and 4 meV per formula unit. "], "doubts": ["Some of these results are doubtful; see the notes after them."], "static_permittivity_along_a_b_c": {"r²SCAN+rVV10": [104, 117, 182], "PBEsol": [112, 135, 288], "LDA": [94.6, 108, 173]}, "mean_static_permittivity": {"r²SCAN+rVV10": 134, "PBEsol": 178, "LDA": 125}, "principal_static_permittivities": {"r²SCAN+rVV10": [104, 117, 182], "PBEsol": [106, 141, 288], "LDA": [94.3, 108, 173]}, "optical_permittivity_along_a_b_c": {"PBEsol on the r²SCAN+rVV10 structure": [6.63, 6.7, 7.7], "PBEsol": [6.56, 6.64, 7.68], "LDA": [6.69, 6.77, 7.75]}, "along c (the most polarisable axis in PBEsol)": {"static_permittivity's_numerical_range": {"r²SCAN+rVV10": [172, 195], "PBEsol": [258, 328], "LDA": [163, 183]}, "permittivity_between_fields_of_±1_MV_per_cm": {"r²SCAN+rVV10": 162, "PBEsol": 210, "LDA": 156}, "polarisation_gained_in_each_field_uC_per_cm2": {"r²SCAN+rVV10": [14.23, 14.23], "PBEsol": [18.53, 18.53], "LDA": [13.68, 13.68]}, "energy_stored_in_each_field_J_per_cm3": {"r²SCAN+rVV10": [6.75, 6.75], "PBEsol": [8.15, 8.15], "LDA": [6.53, 6.53]}}, "soft_mode_along_a_b_c_per_cm": {"r²SCAN+rVV10": [69, 76, 76], "PBEsol": [65, 72, 61], "LDA": [70, 78, 80]}, "its_share_of_the_ions'_permittivity": {"r²SCAN+rVV10": [0.2, 0.18, 0.33], "PBEsol": [0.15, 0.18, 0.51], "LDA": [0.16, 0.12, 0.31]}, "the_cell's_lowest_and_highest_optical_vibration_per_cm": {"PBEsol": [60, 894]}, "gap_eV": {"r²SCAN+rVV10": 2.35, "PBEsol": 2.01, "LDA": 1.97, "HSE06": 3.55, "dielectric-dependent hybrid": 3.29}, "dielectric-dependent_hybrid's_share_of_exact_exchange": 0.143, "space_group": {"r²SCAN+rVV10": "Cm, with a polar distortion", "PBEsol": "Cm, with a polar distortion", "LDA": "Cm, with a polar distortion"}, "a_b_c_A": {"r²SCAN+rVV10": [4.597, 4.654, 2.95], "PBEsol": [4.608, 4.665, 2.942], "LDA": [4.564, 4.625, 2.921]}, "angles_deg": {"r²SCAN+rVV10": [90.0, 90.0, 89.9], "PBEsol": [90.0, 90.0, 89.9], "LDA": [90.0, 90.0, 89.9]}, "volume_per_formula_unit_A3": {"r²SCAN+rVV10": 31.56, "PBEsol": 31.61, "LDA": 30.82}, "mean_polar_shift_of_Ti_along_a_b_c_A": {"r²SCAN+rVV10": [0.018, 0.006, 0.0], "PBEsol": [0.016, -0.001, 0.0], "LDA": [0.018, 0.007, 0.0]}, "polarisation_of_the_ions'_shifts_by_formal_charges_uC_per_cm2": {"r²SCAN+rVV10": 14.0, "PBEsol": 13.1, "LDA": 14.5}, "what_explains_them_in_r²SCAN+rVV10": {"by_element": {"Be": {"mean_bond_A": 1.635, "shortest_bond_A": 1.606, "coordination": 3.9, "largest_shift_A": 1.61, "mean_PBEsol_born_charge_along_a_b_c_e": [2.34, 1.84, 2.54]}, "Ti": {"mean_bond_A": 1.95, "shortest_bond_A": 1.81, "coordination": 5.8, "largest_shift_A": 0.16, "mean_PBEsol_born_charge_along_a_b_c_e": [5.82, 5.93, 7.3]}, "Ta": {"mean_bond_A": 1.963, "shortest_bond_A": 1.867, "coordination": 5.6, "largest_shift_A": 0.2, "mean_PBEsol_born_charge_along_a_b_c_e": [7.67, 8.03, 6.64]}, "O": {"largest_shift_A": 0.25, "mean_PBEsol_born_charge_along_a_b_c_e": [-2.92, -2.97, -3.46]}}, "framework's_bonds": {"ideal": 96, "lost": 3, "new": 1}, "valence_edge": {"over_the_mean_potential_at_the_oxygen_cores_eV": 122.68, "elements'_shares": {"O": 0.97}}, "conduction_edge": {"over_the_mean_potential_at_the_oxygen_cores_eV": 125.04, "elements'_shares": {"Ti": 0.95, "O": 0.05}}}, "changes": {"from": "rutile TiO₂, stress-free", "1000 over the mean static permittivity": {"r²SCAN+rVV10": 4.3, "PBEsol": 3.5, "LDA": 3.9, "methods_agree_on_the_sign": "yes"}, "the permittivity between fields of ±1 MV/cm along the most polarisable axis": {"r²SCAN+rVV10": -142.0, "PBEsol": -205.0, "LDA": -116.0, "methods_agree_on_the_sign": "yes"}, "the gap, in eV": {"r²SCAN+rVV10": 0.14, "PBEsol": 0.14, "LDA": 0.13, "HSE06": 0.15, "dielectric-dependent hybrid": 0.29, "methods_agree_on_the_sign": "yes"}}, "r²SCAN+rVV10_structure": {"cell_A": [[4.601, 4.658, 5.901], [4.601, 4.658, -5.901], [-4.593, 4.651, -5.901]], "fractional_positions": {"Be": "0.2900 0.4082 0.1318", "Ti": "0.9979 0.0025 0.9986; 0.1216 0.8730 0.4986; 0.9927 0.5016 0.5021; 0.3646 0.6223 0.4877; 0.2448 0.2416 0.5002; 0.6253 0.3722 0.5032; 0.4918 0.9946 0.5002; 0.8601 0.1268 0.4877; 0.2471 0.7682 0.9860; 0.6278 0.8791 0.9987; 0.5041 0.5111 0.9860; 0.7510 0.2494 0.9986; 0.7537 0.7405 0.5021", "Ta": "0.3608 0.1427 0.9997; 0.8924 0.6111 0.9997", "O": "0.0934 0.1014 0.4906; 0.2193 0.2780 0.6932; 0.4662 0.0204 0.6958; 0.0297 0.4725 0.3020; 0.1105 0.5912 0.0041; 0.2953 0.2336 0.3117; 0.1506 0.1290 0.9988; 0.3453 0.3564 0.0041; 0.5890 0.0987 0.9920; 0.0240 0.9681 0.8001; 0.2789 0.7296 0.7993; 0.1492 0.6529 0.4988; 0.3421 0.8527 0.4906; 0.5182 0.4739 0.8001; 0.2155 0.7703 0.1934; 0.4039 0.3987 0.5075; 0.5904 0.6001 0.4898; 0.7736 0.2220 0.8016; 0.4499 0.5065 0.1935; 0.6562 0.1464 0.5075; 0.8400 0.3505 0.4898; 0.7138 0.2720 0.1934; 0.9654 0.0236 0.1918; 0.7212 0.7761 0.6932; 0.9576 0.5319 0.6757; 0.5245 0.9777 0.3020; 0.4036 0.8966 0.0063; 0.7741 0.7275 0.2965; 0.6529 0.6473 0.0063; 0.8407 0.8471 0.9920; 0.8778 0.4017 0.9988; 0.9018 0.9004 0.4988"}}, "notes_on_the_results": {"doubts": ["The rutile cell is partly rebuilt, since its framework has 1 bond that the ideal phase lacks.", "In r²SCAN+rVV10, PBEsol and the LDA the cell is polar, so its permittivity may be a frozen ferroelectric's, and far from that at room temperature."]}, "run_times": ["a search with the learned potential PET-MAD, 3 runs (48 atoms): 226 to 448 s each on 16 vCPUs (AMD EPYC, Intel Xeon).", "a search with the learned potential PET-MAD, 3 runs (48 atoms): 288 to 346 s each on 32 vCPUs (AMD EPYC, Intel Xeon).", "PBEsol relaxation in VASP, 17 runs (48 atoms): 142 to 1,198 s each on 32 vCPUs (AMD EPYC, Intel Xeon).", "PBEsol forces on displaced atoms in VASP, 24 runs (48 atoms): 1,273 to 3,022 s each on 32 vCPUs (AMD EPYC, Intel Xeon).", "r²SCAN+rVV10 relaxation in VASP, 4 runs (48 atoms): 540 to 1,850 s each on 32 vCPUs (AMD EPYC, Intel Xeon).", "PBEsol permittivity and Born charges by perturbation theory in VASP, 3 runs (48 atoms): 2,627 to 4,100 s each on 32 vCPUs (AMD EPYC, Intel Xeon).", "r²SCAN+rVV10 forces on displaced atoms in VASP, 16 runs (48 atoms): 680 to 2,023 s each on 32 vCPUs (AMD EPYC, Intel Xeon).", "r²SCAN+rVV10 relaxation under constant forces in VASP, 2 runs (48 atoms): 1,828 to 2,977 s each on 32 vCPUs (AMD EPYC, Intel Xeon).", "r²SCAN+rVV10 levels on a fine mesh in VASP (48 atoms): 995 s on 32 vCPUs (Intel Xeon).", "PBEsol relaxation under constant forces in VASP (48 atoms): 937 s on 32 vCPUs (AMD EPYC).", "PBEsol levels on a fine mesh in VASP, 4 runs (48 atoms): 789 to 1,136 s each on 32 vCPUs (AMD EPYC, Intel Xeon).", "LDA relaxation in VASP, 4 runs (48 atoms): 124 to 1,271 s each on 32 vCPUs (AMD EPYC, Intel Xeon).", "LDA forces on displaced atoms in VASP, 9 runs (48 atoms): 257 to 2,351 s each on 32 vCPUs (AMD EPYC, Intel Xeon).", "LDA permittivity and Born charges by perturbation theory in VASP (48 atoms): 2,629 s on 32 vCPUs (AMD EPYC).", "LDA relaxation under constant forces in VASP (48 atoms): 857 s on 32 vCPUs (AMD EPYC).", "LDA levels on a fine mesh in VASP (48 atoms): 1,048 s on 32 vCPUs (AMD EPYC).", "HSE06 single point in VASP, 3 runs (48 atoms): 4,496 to 5,125 s each on 32 vCPUs (AMD EPYC, Intel Xeon).", "dielectric-dependent hybrid single point in VASP (48 atoms): 2,135 s on 32 vCPUs (AMD EPYC)."]}